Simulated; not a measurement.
{"material": "amorphous AlN on monolayer MoS₂", "family": "amorphous insulators on monolayer channels", "design": {"channel": "MoS2", "host": "Al", "guest": null, "share": 0.3, "nitrogen": 1}, "what": "one periodic stack of amorphous AlN and monolayer MoS₂, with two interfaces", "formula": "Al79Mo12H8N81OS24", "method": "A stack is periodic, with one perfect trigonal prismatic sheet of 12 formula units between the two faces of a film of the insulator. The film was melted and quenched alone by the learned potential PET-MAD, with every mass set to 25 u, and four hydrogens on each face, which extra anions balance (two H₂O in an oxide). Restraints kept it within 21 Å, the anions apart, and each hydrogen on an anion near its face. That potential, with D3's dispersion, laid the sheet on the film and set the stack's height. Then r²SCAN+rVV10 relaxed its atoms for up to about eight steps at Γ, and r²SCAN at one other k-point lined up the sheet and the film's middle by the potentials at their atoms. The insulator's edges are medians over 6 cells of the glass alone, which PET-MAD quenched and r²SCAN relaxed. They are from PBE0 with 1/ε∞ of exact exchange, in one snapshot of PET-MAD's zero-point and 300 K vibrations. The sheet is cut from the 2H crystal, as r²SCAN+rVV10 relaxes that. Its edges are the free sheet's in HSE06, each moved as spin–orbit coupling moves r²SCAN's. The code is our DFT code, but for the crystal, the spin–orbit shifts and the glass's ε∞, which are VASP's.", "check_against_measurements": {"summary": "This method failed its check, against 20 barriers for holes by photoemission on MoS₂ and WS₂ of one or more layers. A change of insulator was 1.31 eV off (root mean square), where 0.5 was allowed and predicting no change gives 1.28. The values were 1.0 eV off, and the worst, one each of TiO₂ and ZnO, 2.5 eV. Three changes of channel on silica were 0.95 eV off, against 0.57. Six conduction edges by internal photoemission were from 0.4 eV too low to 1.4 eV too high. These figures are from before hydrogen was tethered to the anions in the melt. The channel's gap, which the barrier for electrons subtracts, is unchecked, as are the density, the permittivity and the bonds.", "properties": {}}, "caveats": ["The barriers rest on the dipoles of the film's faces, which the potential and the assumed amount of hydrogen set, and the standard errors leave that out. The potential feels no long-range field, and nothing keeps a film unpolarised. So a stack's barriers are for the film's middle, between faces whose own can differ by 2 eV. An insulator that is grown on a sheet may meet it quite differently, and its screening of the sheet's gap isn't included.", "A stack has a gap if r²SCAN gives it over 0.3 eV at its one k-point. The others are averaged in, and the mean is unsound if they are the majority.", "By our own rule, a cell is partly crystallised if its cations' strongest Bragg peak is over half a perfect crystal's. Glassy ones have 0.15 to 0.4 of it, and some lie between.", "The hybrid's gaps of these glasses can miss those of real films by about 2 eV either way. Silica's is 9.9 eV against a measured 8.9 (Afanas'ev and Stesmans, 2000).", "The quick quench leaves defects in some films, such as molecules of water, or silicon with under four anions."], "this_stack": {"electron_barrier_ev": 2.245, "hole_barrier_ev": -0.695, "r2scan_gap_at_one_k_point_ev": 0.159}, "mean_of_all_stacks": {"electron_barrier_ev": 1.31, "hole_barrier_ev": 0.24, "percent_with_a_gap": 68.75}, "partly_crystallised": false, "strongest_bragg_peak_of_the_cations": 0.183, "closest_pair_across_without_hydrogen": {"atoms": "S–Al", "angstrom": 3.0}, "hydrogens_on_no_anion": 0, "quench_ps": 14.4, "structure_from_learned_potential": {"lattice_angstrom": [[11.0, 0.0, 0.0], [-5.5, 9.526, 0.0], [0.0, 0.0, 26.431]], "sites_fractional": [["Mo", 0.1483, 0.6684, 0.0598], ["S", 0.814, 0.3348, 0.001], ["S", 0.8151, 0.3368, 0.1187], ["Mo", 0.3156, 0.0019, 0.059], ["S", 0.9817, 0.6674, 0.0005], ["S", 0.9801, 0.6681, 0.1182], ["Mo", 0.1461, 0.1666, 0.0573], ["S", 0.813, 0.8339, 0.0009], ["S", 0.8161, 0.8365, 0.1187], ["Mo", 0.315, 0.5028, 0.0598], ["S", 0.9794, 0.169, 0.9999], ["S", 0.9822, 0.1698, 0.117], ["Mo", 0.4811, 0.8354, 0.0613], ["S", 0.1493, 0.5032, 0.0005], ["S", 0.1495, 0.5039, 0.1191], ["Mo", 0.4819, 0.3336, 0.0587], ["S", 0.1481, 0.9999, 0.9993], ["S", 0.148, 0.002, 0.1169], ["Mo", 0.6473, 0.6689, 0.0606], ["S", 0.316, 0.3369, 0.9996], ["S", 0.3135, 0.3298, 0.1147], ["Mo", 0.8143, 0.0023, 0.0595], ["S", 0.4821, 0.6713, 0.0028], ["S", 0.4816, 0.6683, 0.1199], ["Mo", 0.6476, 0.1691, 0.0603], ["S", 0.316, 0.8342, 0.0012], ["S", 0.3135, 0.8366, 0.1189], ["Mo", 0.8136, 0.5016, 0.0594], ["S", 0.4827, 0.1679, 0.0001], ["S", 0.4802, 0.1683, 0.1184], ["Mo", 0.9809, 0.8341, 0.0589], ["S", 0.6454, 0.5035, 0.0014], ["S", 0.6466, 0.5009, 0.1185], ["Mo", 0.9823, 0.3369, 0.0594], ["S", 0.6452, 0.002, 0.0025], ["S", 0.6494, 0.0033, 0.1195], ["Al", 0.3366, 0.0505, 0.7477], ["N", 0.4854, 0.637, 0.8901], ["Al", 0.8736, 0.9124, 0.8656], ["N", 0.9365, 0.8609, 0.7353], ["Al", 0.564, 0.528, 0.8846], ["Al", 0.2744, 0.8493, 0.2604], ["N", 0.7872, 0.2771, 0.2916], ["Al", 0.7697, 0.542, 0.5077], ["Al", 0.7249, 0.3934, 0.2659], ["N", 0.3732, 0.7611, 0.2452], ["N", 0.3655, 0.3616, 0.5164], ["N", 0.764, 0.8417, 0.6469], ["N", 0.1885, 0.0641, 0.3841], ["Al", 0.6986, 0.738, 0.5345], ["N", 0.7457, 0.4211, 0.3938], ["Al", 0.0999, 0.9609, 0.804], ["Al", 0.6916, 0.2254, 0.7473], ["Al", 0.3615, 0.0603, 0.3976], ["N", 0.734, 0.5267, 0.8865], ["N", 0.3985, 0.1237, 0.4618], ["N", 0.5161, 0.0795, 0.7353], ["Al", 0.3363, 0.44, 0.4542], ["N", 0.3949, 0.6045, 0.656], ["Al", 0.0026, 0.4346, 0.5742], ["Al", 0.8952, 0.6475, 0.8439], ["Al", 0.1661, 0.3015, 0.274], ["N", 0.6123, 0.8634, 0.4386], ["N", 0.4318, 0.8872, 0.5243], ["N", 0.1619, 0.2893, 0.4218], ["Al", 0.0523, 0.2356, 0.8356], ["N", 0.751, 0.9623, 0.8943], ["N", 0.8615, 0.5871, 0.6643], ["N", 0.8231, 0.2931, 0.6963], ["Al", 0.5877, 0.7416, 0.6801], ["N", 0.8081, 0.1793, 0.3797], ["Al", 0.6337, 0.6148, 0.7863], ["N", 0.5044, 0.8332, 0.7119], ["Al", 0.089, 0.0982, 0.4454], ["Al", 0.0071, 0.7321, 0.2851], ["N", 0.3148, 0.0431, 0.2618], ["N", 0.5146, 0.4011, 0.6282], ["N", 0.6271, 0.3581, 0.4967], ["N", 0.0449, 0.4689, 0.3722], ["Al", 0.5131, 0.7765, 0.2896], ["N", 0.1996, 0.5855, 0.5596], ["N", 0.3167, 0.4405, 0.2207], ["Al", 0.2863, 0.2746, 0.3749], ["Al", 0.8177, 0.6607, 0.7224], ["Al", 0.157, 0.7975, 0.3805], ["Al", 0.4177, 0.7597, 0.4163], ["Al", 0.2024, 0.4802, 0.7592], ["N", 0.886, 0.1434, 0.6037], ["Al", 0.7371, 0.9637, 0.6051], ["N", 0.0625, 0.4226, 0.6389], ["N", 0.258, 0.1373, 0.7841], ["Al", 0.7352, 0.1041, 0.8437], ["N", 0.3274, 0.3178, 0.3077], ["N", 0.9098, 0.248, 0.8716], ["Al", 0.8455, 0.9393, 0.7738], ["N", 0.0385, 0.9045, 0.6171], ["Al", 0.9488, 0.955, 0.6747], ["Al", 0.517, 0.5805, 0.3553], ["Al", 0.4291, 0.2166, 0.297], ["N", 0.1701, 0.7478, 0.3171], ["Al", 0.434, 0.2335, 0.5155], ["N", 0.7566, 0.1356, 0.4902], ["N", 0.7975, 0.3602, 0.5832], ["N", 0.5368, 0.9336, 0.8342], ["N", 0.2265, 0.8723, 0.7877], ["O", 0.1051, 0.8167, 0.229], ["N", 0.4553, 0.4269, 0.4053], ["N", 0.2344, 0.3584, 0.8509], ["N", 0.6966, 0.9275, 0.2989], ["Al", 0.1296, 0.6677, 0.7837], ["N", 0.9889, 0.0487, 0.8198], ["Al", 0.1803, 0.2785, 0.5398], ["Al", 0.9751, 0.4899, 0.6821], ["Al", 0.6181, 0.947, 0.5035], ["Al", 0.9779, 0.7675, 0.4649], ["Al", 0.8077, 0.5948, 0.363], ["N", 0.7854, 0.5792, 0.7852], ["Al", 0.4682, 0.4565, 0.2589], ["N", 0.1456, 0.6, 0.7206], ["N", 0.3222, 0.8705, 0.4149], ["Al", 0.2146, 0.9525, 0.642], ["N", 0.7242, 0.2785, 0.8138], ["Al", 0.2004, 0.1919, 0.7234], ["Al", 0.7685, 0.0504, 0.4269], ["N", 0.5113, 0.6538, 0.5492], ["N", 0.1051, 0.1358, 0.2252], ["Al", 0.7165, 0.4624, 0.6164], ["N", 0.7468, 0.6094, 0.5707], ["Al", 0.5965, 0.8128, 0.8639], ["N", 0.0688, 0.0956, 0.5169], ["Al", 0.9319, 0.5017, 0.4177], ["N", 0.3224, 0.8681, 0.6455], ["N", 0.7688, 0.0655, 0.7693], ["N", 0.7148, 0.6948, 0.3675], ["Al", 0.7672, 0.3047, 0.5097], ["N", 0.9085, 0.9876, 0.4146], ["Al", 0.2458, 0.5016, 0.6132], ["N", 0.2803, 0.1074, 0.6835], ["Al", 0.7502, 0.8027, 0.4251], ["N", 0.6064, 0.0405, 0.6195], ["Al", 0.0126, 0.0183, 0.3506], ["Al", 0.5627, 0.3369, 0.4239], ["N", 0.0421, 0.3282, 0.5252], ["Al", 0.9199, 0.2107, 0.733], ["Al", 0.3723, 0.6886, 0.5284], ["N", 0.2863, 0.6438, 0.8106], ["N", 0.8675, 0.5551, 0.296], ["N", 0.5692, 0.6359, 0.2837], ["Al", 0.4996, 0.9777, 0.6769], ["Al", 0.5782, 0.9519, 0.7648], ["N", 0.5207, 0.4386, 0.8222], ["N", 0.5043, 0.1917, 0.3586], ["N", 0.5529, 0.3498, 0.252], ["Al", 0.9607, 0.4402, 0.3054], ["Al", 0.3372, 0.3244, 0.8044], ["Al", 0.4287, 0.9711, 0.5848], ["Al", 0.316, 0.9318, 0.482], ["Al", 0.4849, 0.4861, 0.5679], ["N", 0.3091, 0.6002, 0.4626], ["Al", 0.3164, 0.5434, 0.8596], ["N", 0.3348, 0.0901, 0.5761], ["Al", 0.1259, 0.5055, 0.4938], ["N", 0.9916, 0.8346, 0.8635], ["N", 0.7156, 0.7928, 0.8173], ["Al", 0.678, 0.4153, 0.8236], ["Al", 0.6987, 0.2542, 0.3585], ["Al", 0.9267, 0.3878, 0.827], ["N", 0.3053, 0.3866, 0.7369], ["N", 0.006, 0.5739, 0.8341], ["N", 0.014, 0.1803, 0.3209], ["Al", 0.8126, 0.1155, 0.3118], ["N", 0.2261, 0.3061, 0.6098], ["Al", 0.1225, 0.9811, 0.5497], ["Al", 0.2704, 0.5757, 0.2312], ["N", 0.1305, 0.4707, 0.2766], ["N", 0.979, 0.6923, 0.403], ["N", 0.7906, 0.7094, 0.4775], ["Al", 0.2144, 0.5989, 0.3331], ["N", 0.6158, 0.6154, 0.7174], ["Al", 0.0491, 0.246, 0.638], ["Al", 0.4478, 0.4793, 0.6874], ["N", 0.4032, 0.6722, 0.3535], ["N", 0.0281, 0.3383, 0.7808], ["Al", 0.7737, 0.2166, 0.6272], ["Al", 0.8677, 0.734, 0.6193], ["N", 0.0216, 0.1421, 0.6973], ["N", 0.9293, 0.4926, 0.4886], ["N", 0.7501, 0.9229, 0.5394], ["Al", 0.7521, 0.7938, 0.3042], ["N", 0.1312, 0.866, 0.502], ["Al", 0.9034, 0.1245, 0.5311], ["Al", 0.3172, 0.7126, 0.6841], ["Al", 0.016, 0.2842, 0.3802], ["Al", 0.1168, 0.9811, 0.2503], ["N", 0.9642, 0.8787, 0.2986], ["Al", 0.3515, 0.8333, 0.8224], ["Al", 0.3472, 0.2282, 0.6252], ["H", 0.3579, 0.08, 0.2266], ["H", 0.3147, 0.4089, 0.1847], ["H", 0.1629, 0.1751, 0.1931], ["H", 0.0042, 0.1022, 0.2143], ["H", 0.759, 0.9996, 0.9298], ["H", 0.913, 0.2498, 0.9099], ["H", 0.7644, 0.502, 0.9194], ["H", 0.0562, 0.8446, 0.8928]]}, "structure_after_r2scan": {"lattice_angstrom": [[11.0, 0.0, 0.0], [-5.5, 9.526, 0.0], [0.0, 0.0, 26.431]], "sites_fractional": [["Mo", 0.0604, 0.6355, 0.0582], ["S", 0.7272, 0.3015, 0.9985], ["S", 0.7256, 0.3025, 0.1169], ["Mo", 0.226, 0.968, 0.0569], ["S", 0.8954, 0.6364, 0.9992], ["S", 0.892, 0.6339, 0.1171], ["Mo", 0.0587, 0.1333, 0.0568], ["S", 0.7255, 0.8005, 0.9989], ["S", 0.7243, 0.8, 0.117], ["Mo", 0.2256, 0.4688, 0.0571], ["S", 0.8926, 0.1367, 0.9999], ["S", 0.8932, 0.1344, 0.117], ["Mo", 0.3929, 0.8024, 0.0575], ["S", 0.0587, 0.4689, 0.9986], ["S", 0.0609, 0.4692, 0.1175], ["Mo", 0.3927, 0.3011, 0.0558], ["S", 0.0577, 0.9665, 0.9979], ["S", 0.0592, 0.9671, 0.1161], ["Mo", 0.5579, 0.6346, 0.0571], ["S", 0.2246, 0.3012, 0.9972], ["S", 0.2256, 0.2998, 0.1137], ["Mo", 0.7253, 0.9675, 0.058], ["S", 0.3911, 0.6355, 0.9986], ["S", 0.3919, 0.6359, 0.1164], ["Mo", 0.5599, 0.1352, 0.0575], ["S", 0.2257, 0.8009, 0.9982], ["S", 0.2277, 0.8032, 0.1166], ["Mo", 0.7263, 0.4685, 0.0571], ["S", 0.3934, 0.1336, 0.9976], ["S", 0.3924, 0.1357, 0.116], ["Mo", 0.8918, 0.8006, 0.0579], ["S", 0.5593, 0.4694, 0.9969], ["S", 0.5582, 0.4673, 0.1155], ["Mo", 0.8931, 0.3028, 0.0584], ["S", 0.5599, 0.9686, 0.9984], ["S", 0.5592, 0.9685, 0.1171], ["Al", 0.354, 0.0574, 0.748], ["N", 0.5021, 0.645, 0.893], ["Al", 0.8896, 0.9183, 0.8657], ["N", 0.9557, 0.8691, 0.737], ["Al", 0.5807, 0.5353, 0.8862], ["Al", 0.2943, 0.8567, 0.2602], ["N", 0.8075, 0.2843, 0.2917], ["Al", 0.7896, 0.5495, 0.5082], ["Al", 0.7439, 0.3999, 0.2671], ["N", 0.3962, 0.7719, 0.2439], ["N", 0.3843, 0.3682, 0.5165], ["N", 0.7826, 0.848, 0.6479], ["N", 0.2083, 0.0696, 0.3844], ["Al", 0.7181, 0.7454, 0.5345], ["N", 0.7673, 0.4307, 0.3935], ["Al", 0.1141, 0.966, 0.8033], ["Al", 0.7096, 0.2331, 0.7476], ["Al", 0.3839, 0.0694, 0.3989], ["N", 0.7485, 0.5305, 0.8878], ["N", 0.4165, 0.1271, 0.4634], ["N", 0.5341, 0.0876, 0.7358], ["Al", 0.3544, 0.4469, 0.4544], ["N", 0.4133, 0.6125, 0.6576], ["Al", 0.0232, 0.4419, 0.576], ["Al", 0.9121, 0.6518, 0.8451], ["Al", 0.1842, 0.3067, 0.2747], ["N", 0.6323, 0.871, 0.4388], ["N", 0.4507, 0.8929, 0.5246], ["N", 0.182, 0.2959, 0.4214], ["Al", 0.0698, 0.2425, 0.8362], ["N", 0.7672, 0.969, 0.8944], ["N", 0.8805, 0.5946, 0.665], ["N", 0.8413, 0.3, 0.6967], ["Al", 0.6058, 0.749, 0.681], ["N", 0.8281, 0.1861, 0.3798], ["Al", 0.6522, 0.6218, 0.7868], ["N", 0.5232, 0.8417, 0.7126], ["Al", 0.1079, 0.1056, 0.4457], ["Al", 0.0266, 0.7383, 0.2848], ["N", 0.3339, 0.0503, 0.2628], ["N", 0.5341, 0.4086, 0.6286], ["N", 0.6469, 0.3656, 0.4965], ["N", 0.0645, 0.4757, 0.372], ["Al", 0.5338, 0.7863, 0.2902], ["N", 0.2184, 0.592, 0.561], ["N", 0.3377, 0.4458, 0.2193], ["Al", 0.3068, 0.2811, 0.3751], ["Al", 0.8366, 0.6679, 0.7232], ["Al", 0.1777, 0.8138, 0.3793], ["Al", 0.4367, 0.7677, 0.4168], ["Al", 0.2204, 0.4879, 0.7586], ["N", 0.9045, 0.1501, 0.6044], ["Al", 0.7563, 0.9701, 0.6058], ["N", 0.0827, 0.4293, 0.6406], ["N", 0.2744, 0.1435, 0.7846], ["Al", 0.7527, 0.1109, 0.8434], ["N", 0.3462, 0.3233, 0.3076], ["N", 0.9266, 0.2551, 0.8719], ["Al", 0.8619, 0.9463, 0.7747], ["N", 0.0567, 0.912, 0.6179], ["Al", 0.9678, 0.962, 0.6758], ["Al", 0.5368, 0.59, 0.3558], ["Al", 0.4489, 0.2233, 0.2977], ["N", 0.1905, 0.7565, 0.3167], ["Al", 0.4531, 0.2407, 0.5154], ["N", 0.777, 0.1433, 0.4904], ["N", 0.8195, 0.3689, 0.5835], ["N", 0.5538, 0.941, 0.8344], ["N", 0.2447, 0.8787, 0.7883], ["O", 0.1242, 0.8248, 0.2286], ["N", 0.475, 0.4358, 0.4052], ["N", 0.2522, 0.3634, 0.8532], ["N", 0.718, 0.9351, 0.2986], ["Al", 0.1468, 0.674, 0.7851], ["N", 0.0054, 0.0553, 0.8208], ["Al", 0.1997, 0.2852, 0.5405], ["Al", 0.9933, 0.4967, 0.683], ["Al", 0.6379, 0.9541, 0.5039], ["Al", 0.9971, 0.7722, 0.465], ["Al", 0.8297, 0.6046, 0.3628], ["N", 0.8038, 0.586, 0.7861], ["Al", 0.4872, 0.4623, 0.2596], ["N", 0.1631, 0.6079, 0.7215], ["N", 0.3412, 0.8779, 0.4145], ["Al", 0.2348, 0.9622, 0.6416], ["N", 0.7418, 0.2865, 0.814], ["Al", 0.219, 0.1995, 0.7239], ["Al", 0.7886, 0.0572, 0.4272], ["N", 0.5305, 0.6605, 0.5496], ["N", 0.1214, 0.1409, 0.2254], ["Al", 0.7364, 0.47, 0.6169], ["N", 0.7667, 0.6172, 0.5712], ["Al", 0.6123, 0.819, 0.8642], ["N", 0.0878, 0.1024, 0.5171], ["Al", 0.954, 0.512, 0.4173], ["N", 0.3412, 0.8761, 0.6461], ["N", 0.7867, 0.073, 0.77], ["N", 0.7345, 0.7022, 0.3674], ["Al", 0.7882, 0.3128, 0.5097], ["N", 0.9282, 0.9943, 0.4145], ["Al", 0.2654, 0.5079, 0.6148], ["N", 0.3, 0.1157, 0.6841], ["Al", 0.7704, 0.8099, 0.4252], ["N", 0.6248, 0.0474, 0.6196], ["Al", 0.0316, 0.0248, 0.3509], ["Al", 0.5851, 0.3491, 0.4236], ["N", 0.0619, 0.3359, 0.5262], ["Al", 0.9384, 0.2184, 0.7336], ["Al", 0.391, 0.6944, 0.5288], ["N", 0.3051, 0.6497, 0.8109], ["N", 0.8876, 0.5619, 0.296], ["N", 0.5869, 0.6431, 0.2838], ["Al", 0.5179, 0.9859, 0.6772], ["Al", 0.5961, 0.9609, 0.7651], ["N", 0.5379, 0.4481, 0.8232], ["N", 0.5258, 0.2015, 0.3595], ["N", 0.5724, 0.356, 0.2518], ["Al", 0.9817, 0.4476, 0.3052], ["Al", 0.3539, 0.3311, 0.8053], ["Al", 0.447, 0.9767, 0.5851], ["Al", 0.3333, 0.9358, 0.4823], ["Al", 0.5054, 0.4931, 0.5679], ["N", 0.3255, 0.6061, 0.4632], ["Al", 0.3348, 0.5497, 0.8602], ["N", 0.3517, 0.0956, 0.5771], ["Al", 0.1434, 0.5136, 0.4951], ["N", 0.0064, 0.8395, 0.8639], ["N", 0.7318, 0.7986, 0.8185], ["Al", 0.6936, 0.4217, 0.8241], ["Al", 0.72, 0.2625, 0.3592], ["Al", 0.9441, 0.3952, 0.827], ["N", 0.3234, 0.3943, 0.7379], ["N", 0.0259, 0.581, 0.8366], ["N", 0.0335, 0.1872, 0.321], ["Al", 0.8329, 0.1226, 0.3122], ["N", 0.245, 0.3133, 0.6105], ["Al", 0.1403, 0.9864, 0.5499], ["Al", 0.2978, 0.5844, 0.2332], ["N", 0.154, 0.4792, 0.277], ["N", 0.0006, 0.7023, 0.4023], ["N", 0.8104, 0.7162, 0.4777], ["Al", 0.2337, 0.6081, 0.3347], ["N", 0.6352, 0.6224, 0.718], ["Al", 0.0674, 0.2521, 0.6386], ["Al", 0.4661, 0.4872, 0.6883], ["N", 0.423, 0.6816, 0.3536], ["N", 0.0471, 0.3461, 0.7814], ["Al", 0.792, 0.2228, 0.6275], ["Al", 0.8851, 0.7418, 0.6202], ["N", 0.0398, 0.1492, 0.6981], ["N", 0.9498, 0.5025, 0.4882], ["N", 0.7702, 0.9303, 0.54], ["Al", 0.7716, 0.8006, 0.3043], ["N", 0.1487, 0.8691, 0.5029], ["Al", 0.922, 0.1311, 0.5318], ["Al", 0.3351, 0.7214, 0.6848], ["Al", 0.0367, 0.2919, 0.3804], ["Al", 0.1361, 0.9881, 0.2516], ["N", 0.9839, 0.8852, 0.2989], ["Al", 0.3698, 0.8397, 0.822], ["Al", 0.3659, 0.2358, 0.6258], ["H", 0.3766, 0.0893, 0.2277], ["H", 0.3384, 0.4134, 0.1836], ["H", 0.1756, 0.18, 0.1926], ["H", 0.0186, 0.1052, 0.2164], ["H", 0.7762, 0.0104, 0.9292], ["H", 0.93, 0.2577, 0.9102], ["H", 0.7816, 0.5049, 0.9197], ["H", 0.0738, 0.8509, 0.8923]]}, "definitions": "The barrier for holes is the channel's valence edge less the insulator's, and that for electrons is the insulator's conduction edge less the channel's. By our own rule, the glass's valence edge passes over one filled level for every 20 anions, which in oxides usually puts it 0.2 to 0.7 eV under the highest, and with nitrogen can put it further. Its conduction edge passes over up to as many empty levels that are spread over fewer than ten atoms.", "run_times": ["r²SCAN and HSE06 on the channel in our DFT code, 2 runs (3 to 12 atoms): 8 to 30 s each on 16 vCPUs (AMD EPYC, Intel Xeon).", "melt, quench and vibrations of the glass with PET-MAD, 6 runs (142 atoms): 3,089 to 3,964 s each on 4 vCPUs (AMD EPYC).", "r²SCAN relaxation of the glass in our DFT code, 6 runs (142 atoms): 77 to 174 s each on 16 vCPUs (AMD EPYC, Intel Xeon).", "levels of the glass in our DFT code, once with HSE06 and twice with dielectric-dependent PBE0, 6 runs (142 atoms): 147 to 551 s each on 16 vCPUs (AMD EPYC, Intel Xeon).", "melt and quench of the film with PET-MAD, 16 runs (169 atoms): 2,270 to 3,282 s each on 4 vCPUs (AMD EPYC).", "relaxation of the sheet on the film with PET-MAD and D3, 16 runs (205 atoms): 475 to 1,348 s each on 4 vCPUs (AMD EPYC).", "r²SCAN+rVV10 relaxation of the stack in our DFT code, 16 runs (205 atoms): 54 to 188 s each on 16 vCPUs (AMD EPYC, Intel Xeon)."]}